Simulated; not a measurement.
{"material": "amorphous SiO₂/largely crystalline HfO₂ with an oxide layer of Cs, at 3.6×10¹⁴ cations/cm²", "family": "thinner and thicker dipole layers between amorphous silica and largely crystalline hafnia", "design": {"dopant": "Cs", "codopant": null, "share": 50, "cations": 4}, "added_cations_1e14_per_cm2": {"Cs": 3.63}, "method": "Learned potentials made this structure. NEP89 quenched the two films, and PET-MAD relaxed them, and then, with every mass set to 25 u, melted the middle of the stack at 5000 K, held it at 3200 K for 4.5 ps, cooled it to 1400 K in 9 ps and then to 100 K, and relaxed it. r²SCAN at 500 eV (PAW, Γ point, dipole correction) then relaxed it for up to 12 steps, towards 0.12 eV/Å. Atoms tagged 0 stayed where the potentials put them, and those tagged 2 moved as one body. The undoped stacks' and crystalline oxides' values were calculated beforehand in the DFT code, with the same PAW files. A threshold shift is the vacuum step of a blank, which is the same stack with a layer of HfO₂, less this stack's. The blank's layer has as many cations as this one. What HSE06 adds to the blank is taken from a blank with eight. No cell was tested for whether bonds still join the silica to the hafnia.", "check_against_measurements": "At this dose the method failed its check. With La, Al and Y, mean shifts from the blank were 0.165 V off, where predicting no shift gives 0.166, though the three came out in the measured order. From the stack with no layer, which wasn't the check's zero, they were 0.05 V off. The measured values were interpolated or scaled from other doses, and the other elements and quantities are unchecked at this one. No measured shift was compared for Cs.", "limits": "There is no silicon channel, gate metal or fixed charge, and the layer was put at the interface by hand. The potentials have no explicit long-range electrostatics. PET-MAD's energies favour large dipoles more than r²SCAN's do, so it probably exaggerates differences between layers. The slab's free faces can set its gap. The melt's height is fixed by an assumed volume for each oxide, which the added thickness mostly repeats.", "note": "This is one small glass. Its step scatters from glass to glass by 0.6 to 1.2 V, depending on the layer, so only the mean of many is a prediction. A state's shares are as the DFT code divides it among the atoms, and another division would give other shares.", "zero_of_the_shifts": "The blank only adds HfO₂ to HfO₂, which should shift nothing, yet its vacuum step lies 0.21 ± 0.05 V from that of the stack with no layer, for an unknown cause. So the zero of these shifts is unsure by about that much, and those from the blank were mostly more negative than the measured ones.", "threshold_shift_of_all_cells_V": {"mean": -1.535, "standard_error": 0.116, "cells": 126, "mean_from_the_stack_with_no_layer": -1.317}, "r2SCAN": {"vacuum_step_hafnia_less_silica_eV": -1.177, "slab_gap_eV": 3.641, "highest_filled_state_shares": {"Si": 0.05, "O": 0.93, "Hf": 0.0, "Cs": 0.02}, "lowest_empty_state_shares": {"Si": 0.0, "O": 0.42, "Hf": 0.57, "Cs": 0.02}, "threshold_shift_V": -0.367, "largest_force_left_eV_per_angstrom": 0.111, "dopants": {"Cs": {"effective_coordination_number": 6.59, "oxygen_bond_angstrom": 3.121, "share_of_its_oxygens_on_Si": 0.62, "share_of_its_oxygens_on_Hf": 0.46}}, "Si_O_Si_bridges": 46, "oxygens_on_one_Si": 4, "O_O_bonds": 0}, "structure_from_the_learned_potentials": {"cell_angstrom": [10.5, 10.5, 29.0], "elements": "Si O Si Si Si O O O O Si O O Si O O O O O Si O O Si O O Si Si O Si O Si O O O O Si O O Si O Si O O O Si Si O Si Si Si O Si O O O Si O O O O O O O O Si O O O O O Si O O O Hf Hf Hf Hf Hf Hf O Hf O Hf O O O O O Hf Hf O O O O Hf O O O Hf O O O O O Hf O O O O Hf Hf Hf Hf O O O O O O O O Hf O Hf O O O Hf O O O O Hf O O O O Hf O Hf O O Hf O Cs O Cs Cs Cs O", "tags": "111101100011101111100011001001100010010001111001001111000110010000110111121221211111212122211222211112121211212212112211112112211122112222221222111111", "positions_angstrom": [[9.583, 8.61, 11.927], [9.181, 10.131, 11.809], [6.864, 7.784, 12.136], [2.156, 7.006, 9.65], [8.864, 7.868, 6.604], [10.166, 1.967, 12.513], [1.199, 5.734, 9.87], [5.533, 2.681, 6.941], [7.373, 4.471, 6.301], [2.384, 2.802, 9.157], [3.092, 9.712, 12.698], [9.458, 4.237, 10.534], [5.471, 5.088, 12.057], [10.433, 10.126, 8.832], [4.645, 10.016, 10.637], [8.883, 1.377, 10.02], [9.531, 7.815, 10.495], [3.235, 1.66, 9.948], [8.15, 7.447, 9.661], [9.747, 3.645, 5.652], [7.304, 3.575, 8.745], [9.928, 2.061, 6.032], [6.652, 6.182, 12.331], [0.521, 8.543, 12.697], [4.35, 5.27, 9.061], [6.373, 3.944, 7.452], [2.378, 7.827, 11.033], [0.784, 9.171, 7.82], [3.167, 4.187, 8.942], [3.744, 6.426, 14.337], [0.881, 4.797, 12.317], [6.188, 0.344, 5.922], [8.029, 0.079, 7.768], [1.421, 7.861, 8.505], [0.582, 4.517, 10.817], [2.064, 2.247, 7.693], [4.922, 0.519, 8.275], [6.108, 2.024, 12.016], [10.311, 8.581, 6.683], [8.949, 4.845, 6.434], [3.718, 6.763, 9.14], [2.669, 7.493, 13.746], [8.339, 8.002, 12.849], [8.514, 4.547, 9.282], [4.645, 0.892, 9.792], [1.906, 10.106, 7.137], [2.13, 1.106, 6.56], [9.093, 1.254, 11.65], [5.07, 1.144, 6.775], [5.334, 5.141, 7.792], [4.647, 9.939, 12.249], [5.666, 8.736, 12.727], [5.756, 1.881, 10.443], [7.751, 5.9, 9.724], [7.746, 10.481, 6.162], [3.649, 1.097, 5.976], [9.071, 6.394, 5.929], [5.076, 5.022, 10.504], [5.86, 3.562, 12.513], [9.815, 1.931, 7.661], [0.899, 1.515, 5.561], [5.15, 0.91, 12.797], [9.45, 4.824, 7.991], [9.256, 0.728, 8.6], [8.181, 7.773, 8.089], [7.981, 8.925, 5.722], [4.333, 5.635, 13.043], [7.62, 1.639, 12.329], [8.751, 1.072, 5.445], [2.139, 8.369, 12.514], [6.995, 8.175, 10.556], [1.17, 3.128, 10.132], [1.639, 1.051, 19.855], [6.965, 9.033, 23.126], [5.279, 7.282, 17.424], [8.715, 6.449, 22.027], [5.213, 1.197, 22.024], [3.583, 5.09, 19.488], [5.213, 6.446, 22.028], [6.98, 6.154, 17.769], [6.931, 4.842, 19.372], [7.113, 0.947, 17.861], [8.78, 2.349, 18.44], [3.918, 5.758, 17.597], [1.712, 10.328, 23.496], [0.055, 3.422, 18.219], [10.468, 5.04, 21.548], [1.721, 5.896, 19.853], [10.464, 9.036, 23.127], [1.713, 6.447, 22.032], [10.461, 10.289, 21.543], [1.904, 2.654, 16.103], [7.158, 3.409, 17.866], [3.462, 10.284, 21.541], [10.464, 3.783, 23.129], [6.965, 2.31, 21.737], [1.712, 2.634, 23.552], [5.271, 6.243, 19.868], [8.577, 7.516, 18.292], [3.477, 1.016, 17.933], [2.696, 3.638, 18.423], [8.715, 7.884, 23.554], [10.303, 0.953, 17.789], [5.213, 10.326, 23.497], [7.069, 10.11, 19.386], [10.465, 7.566, 21.737], [8.634, 6.237, 19.924], [5.184, 3.638, 19.454], [8.712, 10.326, 23.501], [3.314, 10.111, 19.381], [8.715, 1.198, 22.026], [3.464, 9.033, 23.125], [10.389, 9.973, 19.284], [1.714, 7.887, 23.555], [5.284, 0.668, 19.806], [4.213, 8.659, 18.352], [6.966, 10.283, 21.541], [3.463, 7.559, 21.739], [6.839, 8.683, 17.932], [4.766, 7.133, 15.416], [1.625, 9.057, 19.242], [5.417, 2.136, 18.096], [10.464, 2.317, 21.734], [1.565, 1.994, 17.954], [10.008, 6.161, 17.783], [6.965, 7.56, 21.738], [8.711, 5.075, 23.498], [10.364, 5.072, 19.368], [8.685, 0.947, 19.894], [8.677, 8.886, 19.844], [5.214, 2.634, 23.551], [3.46, 5.032, 21.545], [3.268, 4.029, 16.456], [8.678, 3.76, 19.84], [6.962, 5.034, 21.543], [3.463, 2.31, 21.737], [5.212, 5.075, 23.501], [3.463, 3.782, 23.128], [8.716, 2.634, 23.554], [1.711, 1.199, 22.023], [4.86, 2.952, 16.382], [5.214, 7.885, 23.552], [6.964, 3.781, 23.126], [1.714, 5.076, 23.508], [2.325, 2.444, 13.116], [2.833, 5.312, 15.05], [8.631, 10.387, 15.185], [1.609, 7.793, 16.6], [9.188, 4.415, 13.949], [9.787, 8.928, 17.603]]}, "structure_after_r2SCAN": {"cell_angstrom": [10.5, 10.5, 29.0], "elements": "Si O Si Si Si O O O O Si O O Si O O O O O Si O O Si O O Si Si O Si O Si O O O O Si O O Si O Si O O O Si Si O Si Si Si O Si O O O Si O O O O O O O O Si O O O O O Si O O O Hf Hf Hf Hf Hf Hf O Hf O Hf O O O O O Hf Hf O O O O Hf O O O Hf O O O O O Hf O O O O Hf Hf Hf Hf O O O O O O O O Hf O Hf O O O Hf O O O O Hf O O O O Hf O Hf O O Hf O Cs O Cs Cs Cs O", "tags": "111101100011101111100011001001100010010001111001001111000110010000110111121221211111212122211222211112121211212212112211112112211122112222221222111111", "positions_angstrom": [[9.439, 8.577, 11.935], [8.849, 10.047, 11.868], [6.756, 7.634, 12.115], [2.142, 6.979, 9.639], [8.864, 7.868, 6.604], [10.18, 1.806, 12.387], [1.172, 5.711, 9.837], [5.533, 2.681, 6.941], [7.373, 4.471, 6.301], [2.384, 2.802, 9.157], [3.056, 9.496, 12.806], [9.446, 4.204, 10.527], [5.265, 4.97, 12.105], [10.433, 10.126, 8.832], [4.498, 9.952, 10.647], [8.803, 1.309, 10.02], [9.453, 7.837, 10.477], [3.223, 1.652, 9.95], [8.095, 7.422, 9.649], [9.747, 3.645, 5.652], [7.304, 3.575, 8.745], [9.928, 2.061, 6.032], [6.425, 6.078, 12.412], [0.401, 8.597, 12.64], [4.35, 5.27, 9.061], [6.373, 3.944, 7.452], [2.318, 7.766, 11.044], [0.784, 9.171, 7.82], [3.167, 4.187, 8.942], [3.177, 5.982, 14.297], [0.871, 4.749, 12.291], [6.188, 0.344, 5.922], [8.029, 0.079, 7.768], [1.421, 7.861, 8.505], [0.568, 4.493, 10.791], [2.064, 2.247, 7.693], [4.922, 0.519, 8.275], [6.035, 1.935, 12.054], [10.311, 8.581, 6.683], [8.949, 4.845, 6.434], [3.718, 6.763, 9.14], [2.264, 7.199, 13.719], [8.243, 7.816, 12.817], [8.515, 4.532, 9.278], [4.602, 0.829, 9.8], [1.906, 10.106, 7.137], [2.13, 1.106, 6.56], [8.985, 1.163, 11.649], [5.07, 1.144, 6.775], [5.334, 5.141, 7.792], [4.561, 9.81, 12.258], [5.606, 8.632, 12.726], [5.742, 1.756, 10.478], [7.738, 5.87, 9.728], [7.746, 10.481, 6.162], [3.649, 1.097, 5.976], [9.071, 6.394, 5.929], [5.022, 4.969, 10.519], [5.663, 3.444, 12.546], [9.815, 1.931, 7.661], [0.899, 1.515, 5.561], [5.124, 0.761, 12.821], [9.45, 4.824, 7.991], [9.256, 0.728, 8.6], [8.181, 7.773, 8.089], [7.981, 8.925, 5.722], [4.038, 5.408, 13.036], [7.58, 1.709, 12.368], [8.751, 1.072, 5.445], [1.996, 8.241, 12.532], [6.882, 8.061, 10.545], [1.151, 3.11, 10.104], [0.465, 0.399, 19.735], [5.802, 8.334, 23.043], [4.213, 6.615, 17.56], [7.552, 5.75, 21.944], [4.049, 0.498, 21.942], [2.417, 4.416, 19.396], [4.05, 5.747, 21.946], [5.9, 5.462, 17.751], [5.805, 4.146, 19.306], [5.93, 0.268, 17.791], [7.647, 1.679, 18.368], [2.698, 5.175, 17.526], [0.548, 9.629, 23.413], [-1.064, 2.748, 18.183], [9.305, 4.341, 21.465], [0.565, 5.209, 19.79], [9.301, 8.337, 23.044], [0.55, 5.748, 21.949], [9.297, 9.59, 21.46], [0.749, 2.196, 15.962], [6.008, 2.722, 17.809], [2.298, 9.586, 21.458], [9.301, 3.084, 23.046], [5.801, 1.611, 21.654], [0.548, 1.935, 23.47], [4.124, 5.587, 19.745], [7.489, 6.85, 18.217], [2.32, 0.356, 17.807], [1.6, 2.968, 18.31], [7.552, 7.186, 23.471], [9.172, 0.314, 17.658], [4.05, 9.627, 23.415], [5.911, 9.438, 19.315], [9.301, 6.867, 21.654], [7.508, 5.559, 19.85], [4.034, 2.984, 19.38], [7.548, 9.627, 23.419], [2.15, 9.492, 19.312], [7.552, 0.499, 21.944], [2.301, 8.334, 23.042], [9.269, 9.327, 19.168], [0.55, 7.188, 23.472], [4.124, 0.054, 19.742], [3.176, 8.061, 18.436], [5.802, 9.584, 21.458], [2.3, 6.86, 21.657], [5.757, 8.009, 17.879], [4.028, 6.599, 15.541], [0.495, 8.395, 19.116], [4.248, 1.478, 18.028], [9.3, 1.618, 21.651], [0.443, 1.375, 17.769], [8.923, 5.496, 17.705], [5.801, 6.861, 21.655], [7.547, 4.376, 23.416], [9.226, 4.403, 19.294], [7.532, 0.269, 19.8], [7.564, 8.229, 19.75], [4.05, 1.935, 23.468], [2.296, 4.334, 21.462], [2.194, 3.492, 16.331], [7.54, 3.075, 19.766], [5.798, 4.335, 21.46], [2.299, 1.612, 21.655], [4.048, 4.376, 23.418], [2.299, 3.083, 23.046], [7.552, 1.935, 23.472], [0.548, 0.5, 21.94], [3.711, 2.334, 16.314], [4.051, 7.186, 23.469], [5.8, 3.082, 23.044], [0.55, 4.378, 23.425], [2.256, 2.224, 12.99], [2.23, 4.79, 14.826], [7.4, 9.81, 15.24], [0.547, 7.196, 16.404], [9.206, 4.06, 13.925], [8.68, 8.268, 17.495]]}, "run_times": ["melt and quench of 2 cells with the learned potential PET-MAD, 64 runs (150 atoms): 2,106 to 4,467 s each on 4 vCPUs (AMD EPYC, Intel Xeon).", "r²SCAN relaxation, 127 runs (150 atoms): 109 to 1,030 s each on 16 vCPUs (AMD EPYC, Intel Xeon).", "HSE06 single point, 4 runs (150 atoms): 405 to 669 s each on 16 vCPUs (AMD EPYC, Intel Xeon)."]}